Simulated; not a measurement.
{"formula": "CaHCl2", "space_group": "C2/m", "property": "relaxed structure and formation energy", "method": {"name": "r²SCAN+rVV10", "program": "dft"}, "notes": ["The hull is built from a list of measured and predicted phases of these elements, in the same method. Most of those were relaxed by a learned potential and then loosely by DFT, which in a few left the potential's cell as it was.", "The formation energy leaves out zero-point energy, which matters with so much hydrogen.", "A label such as Cl1 counts that element's sites, in the structure's order.", "The formation energy is relative to fcc Ca, H₂ molecules and Cl₂ molecules.", "The gap of a halide in r²SCAN+rVV10 is typically 25 to 35% too narrow, by our tests."], "values": {"formation_energy_eV_per_atom": -2.069, "energy_above_hull_meV_per_atom": 38, "cohesive_energy_eV_per_atom": 3.86, "band_gap_eV": 6.12, "gap_is_direct": false, "least_direct_gap_eV": 6.28, "density_g_per_cm3": 2.04, "volume_Å3_per_atom": 22.8, "magnetic_order": "none", "dimensions_of_bonding": 3, "is_polar": false, "nearest_neighbours_Å": {"H–H": 0.75, "H–Cl": 2.68, "Ca–Cl": 2.75}, "neighbours": {"Ca": "6 Cl (5 at 2.75 and 1 at 2.76 Å) and 2 H at 2.92 Å", "H": "1 H at 0.75 Å and 2 Ca at 2.92 Å", "Cl1": "1 H at 2.68 Å and 3 Ca (2 at 2.75 and 1 at 2.76 Å)", "Cl2": "3 Ca at 2.75 Å"}, "lowest_mixture_of_other_formulas": [{"formula": "CaCl2", "space_group": "Pbca", "share_of_atoms": 0.75, "formation_energy_eV_per_atom": -2.808, "structure_is_by_analogy": true}, {"formula": "H2", "space_group": "I4/mmm", "share_of_atoms": 0.25, "formation_energy_eV_per_atom": -0.004, "structure_is_from": "the Materials Project"}], "energy_above_that_mixture_meV_per_atom": 38}, "structure": {"cell": {"a": 13.998, "b": 4.122, "c": 7.158, "beta": 117.95}, "sites": [["Ca", "4i", 0.2339, 0, 0.2367], ["H", "4i", 0.0018, 0, 0.9496], ["Cl", "4i", 0.1461, 0, 0.8019], ["Cl", "4i", 0.3655, 0, 0.6671]], "relaxed_in": "r²SCAN+rVV10", "before_relaxation": {"source": "a calculated one from the Open Quantum Materials Database", "space_group": "P-1", "cell": {"a": 4.084, "b": 7.077, "c": 8.623, "alpha": 65.97, "beta": 77.43, "gamma": 89.94}, "sites": [["Ca", "2i", 0.2487, 0.249, 0.0026], ["H", "2i", 0.0546, 0.0317, 0.5123], ["Cl", "2i", 0.1657, 0.4943, 0.1845], ["Cl", "2i", 0.335, 0.0112, 0.8146]]}}, "notes_on_the_results": {"notes": ["DFT reaches this structure both by itself and after a learned potential has taken the relaxation's first steps. No distortion of lower symmetry was looked for, except any that an order of spins or orbitals brings, so the crystal may be unstable against one.", "The crystal's relaxation began in space group P-1 with 8 atoms in the primitive cell, and ended within 0.03 Å of the higher symmetry of space group C2/m.", "Through its 2 H and 6 Cl, Ca shares edges with 7 Ca.", "The crystal's strongest bonds, judged by their lengths, formed layers before its relaxation, and now form a three-dimensional network. A bond that joins them, Ca–H, has shortened from 3.91 to 2.92 Å.", "The CaCl₂ in the mixture lies 10 meV per atom below a measured form, which is in space group Pnnm (COD 1011280).", "No other structure of this formula was found to lie lower.", "No moments survive from a start with parallel spins.", "The band gap is indirect, from a point near k = (0.19, 0, −0.28) to a point near k = (0, 0.44, 0.5). The least direct gap lies at Γ. Here k is in the reciprocal axes of the conventional cell."], "on_the_method": {"known_error": "On compounds with a large volume per atom in our tests, it missed measured formation enthalpies by 0.06 eV per atom and volumes by 1.7% on average. Its competing phases and elements may have used any of our builds. Put on one zero, their energies agreed within 0.13 meV per atom in nine of ten, but about one magnetic run in fifty ended in another state."}}, "run_times": {"relaxation_and_ground_state": ["The learned potential PET-MAD, first guess at the structure, which DFT may not use (8 atoms): 15 s on 4 vCPUs (Intel Xeon).", "r²SCAN+rVV10 single point, 2 runs (8 atoms, 54 k-points, spin-polarised): 9 to 19 s each on 4 vCPUs.", "r²SCAN+rVV10 relaxation, 4 runs (8 atoms): from 3 s (45 k-points, 2 steps) to 8 s (45 k-points, 10 steps) on 16 vCPUs, summing to 23 s.", "r²SCAN+rVV10 relaxation (8 atoms, 48 k-points, 2 steps): 6 s on 4 vCPUs (Intel Xeon).", "r²SCAN+rVV10 single point with band energies (8 atoms, 48 k-points, bands at 109 k-points): 11 s on 16 vCPUs (AMD EPYC).", "r²SCAN+rVV10 single point with band energies (8 atoms, 48 k-points, bands at 28 k-points): 7 s on 4 vCPUs (AMD EPYC).", "Together these used 13 vCPU-minutes."]}}